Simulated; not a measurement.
{"formula": "Co4N", "space_group": "Pm-3m", "property": "magnetocrystalline anisotropy and orbital moments", "method": {"name": "r²SCAN with spin–orbit coupling, by second variation with a local stand-in for r²SCAN's exchange–correlation kernel in the spins' response", "program": "dft", "known_error": "We haven't tested its orbital moments against measurements."}, "notes": ["Orbital moments are means over a site's atoms, within atomic spheres, in second variation, and positive where parallel to the atom's spin.", "The finest k-mesh has 686 points, with 41 empty bands and a smearing of 0.1 eV.", "An element's sites are numbered as they come in the structure.", "The remaining notes are on the crystal's structure and ground state.", "r²SCAN can give a metal moments that are too large, or that the real one lacks, and can choose the wrong order.", "r²SCAN puts the magnetic metals Cr, Fe and Co too low in energy beside many of their compounds, so this crystal's energy above the hull may be too high."], "values": {"anisotropy_constant_MJ_per_m3": null, "spin_magnetisation_T": 1.56, "orbital_moments_μB": {"spins along a": {"Co1": 0.077, "Co2": 0.045, "N": 0.002}}}, "structure": {"cell": {"a": 3.704}, "sites": [["Co", "1a", 0, 0, 0], ["Co", "3c", 0, 0.5, 0.5], ["N", "1b", 0.5, 0.5, 0.5]], "relaxed_in": "r²SCAN", "starting_structure": "a calculated one from the Materials Cloud three-dimensional crystals database, as copied in the data set Massive Atomic Diversity"}, "ground_state": {"method": "r²SCAN", "program": "dft", "energy_above_hull_meV_per_atom": 94, "magnetic_order": "ferromagnetic"}, "notes_on_the_results": {"notes": ["Spin–orbit coupling is added to the collinear state by second variation. In r²SCAN the spin moments within atomic spheres are Co1 2.13, Co2 1.55, N 0.11 μB.", "The crystal and its order are cubic, so to second order in the coupling no direction is favoured. The fourth-order constant that is left isn't calculated. In a metal it is usually some hundredths of a MJ/m³, but can be much more where an atom has a large orbital moment."]}, "run_times": {"this_property": ["r²SCAN single point with force-theorem magnetic anisotropy (5 atoms, 686 k-points, spin-polarised): 16 s on 4 vCPUs (AMD EPYC)."]}}